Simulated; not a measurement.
{"property": "capture of carriers at a defect's level", "host": "wurtzite GaN", "formula": "GaN", "space_group": "P6_3mc", "defect": "F on a site of N next to P on a site of N", "symbol": "F_N–P_N", "level": "(+1/0)", "series": ["Capture at the levels of F_N–P_N in wurtzite GaN", "Capture at the (+1/0) level of F_N in wurtzite GaN, alone and with a neighbouring defect", "Capture at the (+1/0) level of P_N in wurtzite GaN, alone and with a neighbouring defect"], "method": "Every value is calculated by DFT, and not measured, in our plane-wave PAW DFT code. Each is under its method's name: the screened hybrid HSE06; DD-r²SCAN, which is r²SCAN with a share of 1/ε∞ = 0.184 of unscreened exact exchange; the middle-range hybrid HISS; or plain r²SCAN, whose gap is too narrow. The cell has 156 sites, on r²SCAN's lattice, with one mean-value k-point and smooth cutoffs centred on 510 eV (HSE06 and HISS) and 570 eV (DD-r²SCAN and r²SCAN). Each charge's start came from a search of many sites, shapes and spins in r²SCAN and HSE06, on an earlier build. HSE06 relaxed those starts. To find two states that a downhill path joins, one charge's structure is then given the other charge and relaxed. Each method relaxed both states at those spins, and followed each along the line through the minima, with closed shells kept unpolarised. Lower electronic states were searched for at both minima's structures, and not at the other points. The points take a looser SCF tolerance than the default, which moved a test's energy by under 0.2 meV. Where the carrier leaves its orbital on the defect, the difference of the two curves is extended as a straight line. Levels have Kumagai and Oba's correction (Phys. Rev. B 89, 195205), and count from that method's own band edges. The ions beyond the cell are added, as a second vibration that a point charge displaces, to the relaxation energies, Huang–Rhys factors, light, barriers and cross-sections. Cross-sections follow Alkauskas, Yan and Van de Walle (Phys. Rev. B 90, 075202), on each method's anharmonic curves. All take HSE06's electron–phonon coupling with the bands within 26 meV of the edge, uncorrected for the cell's charge, and a point charge's Sommerfeld factor at HSE06's harmonic mean mass. That analysis is by our own code. There is no spin–orbit coupling, dispersion term, vibrational entropy or narrowing of the gap by vibrations.", "lab_check": {"result": "This kind missed most of the marks that were set before it was compared with measurements. Only its levels passed. The figures are HSE06's, mostly for Si, Ge and GaN, and no gate oxide or silicon nitride was checked.", "levels": "Passed in HSE06 and DD-r²SCAN, and missed in the other two. 55 of 57 were found, and missed by 0.13 eV on average (10% of the gap), and by up to 0.67. DD-r²SCAN's missed by 0.13, HISS's by 0.18 and r²SCAN's by 0.28. Differences within a host missed by 0.14 eV, which is 90% of their mean size, though those over 0.2 eV had the right sign in 93% of pairs. The only three in oxides (Ga₂O₃ and ZnO) were all about 0.4 eV too shallow (34 to 71% of their depth). HSE06's gaps of GaN and AlN are 8% too narrow, and the other hybrids' 5 to 16% too wide. Oxides' gaps may be further off.", "relaxation_energies": "Missed. 20 were too large by 0.17 eV on average (53% of the measured mean), as an offset and not a factor, and the other hybrids' were larger still. In GaN about 0.07 eV of that comes from how the measured ones are defined. Changes within a host were good to 28%, and those over 0.1 eV had the right sign in 96% of pairs. Ten phonon energies were 37% too low, largely as they leave out the ions beyond the cell.", "light": "Missed. All 16 energies were too low, by 0.45 eV on average (17%; DD-r²SCAN's missed by 12% and HISS's by 11%) and by up to 1.3 in ZnO, though changes over 0.2 eV within a host all had the right sign. Ten widths in GaN were within 11% on average, but their order was unreliable.", "cross_sections": "Missed badly. 30 of 44 got a value. The 16 that release under three times their relaxation energy were off by a median factor of 10, and by up to 10⁵. The other 14 were off by a median factor of about 6,000, and by up to 10¹⁰ or more, nearly all too low, as were all 7 at attractive centres.", "barriers": "Missed. The cross-sections' own had a value for only 11, which missed by 0.02 eV on average, or as much as their size. Of the 16 classical barriers on the curves, 8 were under 0.1 eV, and the rest were 0.12 to 2.3 eV. So a high barrier or a small cross-section here doesn't show that the real capture is slow."}, "known_error": "A random sample, of 69 levels of 25 defects, was repeated in HSE06 in a cell about twice as large, at one k-point. In gaps over 2 eV the levels moved by 0.3% of the gap on average, the relaxation energies by 1.5% of their mean and the barriers by 5% of theirs. In narrower gaps those were 1.3%, 7% and 27%, the last mostly in a few cases. Cross-sections typically moved under twofold, but at worst by over 10⁵ (in Ge). By the later, fuller set of those repeats, about one in nine distances between the minima, and one in seven Huang–Rhys factors, moved by 10% or more. Searching 26 crossings in all coordinates changed their barriers by about 20% of their mean, and lowered 5 by over 0.1 eV. In a small cell, VASP's HSE06 repeated 172 sums of the two relaxation energies to 0.3% of their mean in the wider gaps, and to 0.5% in the narrower. In one more it ended in another electronic state, and was 55% higher. A barrier that rests on an extended curve is rough. Searching 61 defects again, with three times the random moves, found a lower state at 7 of their 183 stable charges (4%).", "definitions": "Q is the mass-weighted distance along the straight line from the higher charge's minimum (x = 0) to the lower's (x = 1). A charge's relaxation energy is its energy at the other's structure above its own minimum. Its phonon energy is from the cell's curvature along Q about that minimum, and its Huang–Rhys factor counts the phonons in its relaxation. A barrier on the curves is the least classical energy at which the two states meet, with the carrier at its band's edge. Tunnelling or a crossing off the line can make a real activation energy far lower, and a repulsive centre's field adds to it. Marcus's is (released − λ)²/4λ, for the mean relaxation energy λ, where the two are within twofold. A capture is inverted if it releases more than the final charge's relaxation energy. Light's energies are vertical ones, between the level and that band's edge. They're given where they lie in the gap and both charges keep the carrier on the defect, and don't show that it glows. A width is at half height, for a Gaussian. It takes one vibration along the line for all those in the cell, and so is narrower than they would give wherever soft and stiff ones both take part. A cross-section is for direct capture by many phonons alone, into one final structure, and is the coefficient over √(3kT/m), with the density-of-states mass. It leaves out capture through excited or hydrogen-like states, other vibrations, Auger capture and light, so a real one can be far larger. The carrier is taken to be in its band, though many oxides trap holes by themselves. A host's atom between the sites, with an empty site beside it, has sometimes just swung aside by about 1 Å, with its bonds whole. A small v is a vacancy.", "notes_with_values_in_HSE06_unless_they_name_another_method": ["Some of these results are doubtful; see the notes after them."], "band_gap_eV": {"HSE06": 3.21, "DD-r²SCAN": 3.69, "HISS": 4.06, "r²SCAN": 2.36}, "level_above_valence_band_eV": {"HSE06": 2.01, "DD-r²SCAN": 2.26, "HISS": 2.43, "r²SCAN": 1.46}, "distance_between_the_minima_u½Å": {"HSE06": 3.25, "DD-r²SCAN": 3.28, "HISS": 3.39, "r²SCAN": 3.19}, "longest_move_of_an_atom_Å": {"HSE06": 0.31, "DD-r²SCAN": 0.31, "HISS": 0.32, "r²SCAN": 0.3}, "part_of_each_relaxation_energy_from_ions_beyond_the_cell_eV": 0.14, "states": [{"charge": 1, "net_spin_μB": 1, "structure_in_HSE06": "One F lies 0.59 Å from a 4-fold site of N, with 4 Ga at 1.99 to 2.53 Å. One P lies on a 4-fold site of N, with 4 Ga at 2.22 to 2.25 Å. Those two atoms are 3.30 Å apart.", "relaxation_energy_eV": {"HSE06": 1.0, "DD-r²SCAN": 1.04, "HISS": 1.13, "r²SCAN": 0.91}, "phonon_energy_meV": {"HSE06": 24, "DD-r²SCAN": 24, "HISS": 25, "r²SCAN": 23}, "Huang_Rhys_factor": {"HSE06": 37.0, "DD-r²SCAN": 38.0, "HISS": 42.0, "r²SCAN": 35.0}}, {"charge": 0, "net_spin_μB": 0, "structure_in_HSE06": "One F lies 0.85 Å from a 4-fold site of N, with 3 Ga at 1.91 to 2.48 Å. One P lies on a 4-fold site of N, with 4 Ga at 2.22 to 2.28 Å. Those two atoms are 3.22 Å apart. Of the host's other atoms, these have drawn together: Ga–Ga from 3.18 to 2.53 Å.", "relaxation_energy_eV": {"HSE06": 1.06, "DD-r²SCAN": 1.1, "HISS": 1.21, "r²SCAN": 0.96}, "phonon_energy_meV": {"HSE06": 32, "DD-r²SCAN": 32, "HISS": 32, "r²SCAN": 31}, "Huang_Rhys_factor": {"HSE06": 31.0, "DD-r²SCAN": 32.0, "HISS": 35.0, "r²SCAN": 28.0}}], "electron_capture": {"reaction": "F_N–P_N(+1) + e⁻ → F_N–P_N(0)", "centre": "attractive", "energy_released_eV": {"HSE06": 1.2, "DD-r²SCAN": 1.43, "HISS": 1.63, "r²SCAN": 0.9}, "barrier_on_the_curves_eV": {"HSE06": 0.01, "DD-r²SCAN": 0.03, "HISS": 0.05, "r²SCAN": 0.0}, "Marcus's_barrier_eV": {"HSE06": 0.01, "DD-r²SCAN": 0.03, "HISS": 0.04, "r²SCAN": 0.0}, "emitted_light_eV": {"HSE06": 0.15, "DD-r²SCAN": 0.33, "HISS": 0.42}, "absorbed_light_that_frees_the_carrier_eV": {"HSE06": 2.2, "DD-r²SCAN": 2.47, "HISS": 2.76, "r²SCAN": 1.82}, "doubts_on_the_cross_section": "A value over 2.1e-13 cm² passes what s-wave scattering allows at 300 K, so it only shows that the capture is very fast.", "direct_multiphonon_cross_section_at_300_K_cm²": {"HSE06": 1.2e-12, "DD-r²SCAN": 6.1e-13, "HISS": 4.4e-13, "r²SCAN": 1.2e-12}, "its_range_among_the_hybrids_in_decades": 0.4, "in_HSE06": {"coupling_eV_per_u½Å": 0.12, "coupling_taken_at": "F_N–P_N(0)", "Sommerfeld_factor_at_300_K": 7.4, "coefficient_at_300_K_cm³_per_s": 3.1e-05, "cross_section_cm²": {"150 K": 2.4e-12, "450 K": 7.5e-13}, "its_activation_energy_near_300_K_eV": -0.03}}, "hole_capture": {"reaction": "F_N–P_N(0) + h⁺ → F_N–P_N(+1)", "centre": "neutral", "energy_released_eV": {"HSE06": 2.01, "DD-r²SCAN": 2.26, "HISS": 2.43, "r²SCAN": 1.46}, "barrier_rests_on_an_extended_curve_in": "HSE06 and DD-r²SCAN", "Marcus's_barrier_eV": {"HSE06": 0.24, "DD-r²SCAN": 0.33, "HISS": 0.34, "r²SCAN": 0.07}, "emitted_light_eV": {"HSE06": 1.01, "DD-r²SCAN": 1.22, "HISS": 1.3, "r²SCAN": 0.55}, "its_width_at_0_K_eV": {"HSE06": 0.43, "DD-r²SCAN": 0.44, "HISS": 0.46, "r²SCAN": 0.41}, "absorbed_light_that_frees_the_carrier_eV": {"HSE06": 3.07, "DD-r²SCAN": 3.36, "HISS": 3.64}, "direct_multiphonon_cross_section_at_300_K_cm²": {"HSE06": 1.9e-18, "DD-r²SCAN": 7.6e-20, "HISS": 5.5e-20, "r²SCAN": 4.3e-16}, "its_range_among_the_hybrids_in_decades": 1.5, "in_HSE06": {"coupling_eV_per_u½Å": 0.016, "coupling_taken_at": "F_N–P_N(+1)", "Sommerfeld_factor_at_300_K": 1.0, "coefficient_at_300_K_cm³_per_s": 1.9e-11, "cross_section_cm²": {"150 K": 6e-19, "450 K": 6.3e-18}, "its_activation_energy_near_300_K_eV": 0.07}}, "agreement_between_methods": {"the_level_lies": {"in the gap's upper half": "HSE06, DD-r²SCAN, HISS and r²SCAN"}, "the_lower_barrier_on_the_curves_is": {"the electron's": "HSE06, DD-r²SCAN, HISS and r²SCAN"}, "the_electron's_capture_is": {"inverted": "HSE06, DD-r²SCAN and HISS", "not inverted": "r²SCAN"}, "the_hole's_capture_is": {"inverted": "HSE06, DD-r²SCAN, HISS and r²SCAN"}, "range_of_λ_among_the_hybrids_as_percent_of_its_mean": 13}, "atoms_in_HSE06": {"orbital_that_takes_the_carrier": "By Löwdin's projections at x = 0.5 and one k-point, which can make like atoms differ, it has 30% on Ga5 (mostly p), 19% on Ga7 (mostly p), 6% on N5 (mostly p) and 6% on N4 (mostly p), and 6% on the half of the atoms that is furthest from the defect.", "bonds_and_near_distances_that_change_most_Å_from_+1_to_0": ["Ga5–Ga7 2.960 → 2.525", "Ga7–N1 1.937 → 2.032", "Ga2–F1 2.010 → 1.920", "Ga1–F1 1.990 → 1.910", "Ga5–N3 1.922 → 1.988", "Ga5–N2 1.918 → 1.978"], "columns": "atom | place at x = 0, in Å from the defect's middle | move to x = 1, in Å | moments at x = 0 and 1, in μB | Bader charges likewise", "nearest_atoms": ["F1 | 1.62 -0.23 -0.16 | -0.09 -0.24 -0.18 | 0.08 0.00 | -0.86 -0.86", "P1 | -1.62 0.23 0.16 | 0.07 0.04 0.03 | 0.03 0.00 | -1.12 -1.12", "Ga1 | 1.38 -1.92 0.86 | -0.01 -0.02 0.00 | 0.01 0.00 | 1.73 1.74", "Ga2 | 1.38 0.17 -2.12 | -0.01 -0.02 -0.04 | 0.01 0.00 | 1.74 1.75", "Ga3 | -1.80 -1.86 0.89 | 0.01 0.03 -0.01 | 0.00 0.00 | 1.53 1.51", "Ga4 | -1.80 0.20 -2.06 | 0.01 0.00 0.04 | 0.00 0.00 | 1.54 1.52", "Ga5 | 0.07 1.40 1.01 | 0.22 -0.04 -0.03 | 0.29 0.00 | 1.14 0.95", "Ga6 | -3.52 1.21 0.87 | 0.03 -0.01 -0.01 | 0.01 0.00 | 1.52 1.51", "Ga7 | 3.03 1.24 0.89 | -0.21 0.01 0.01 | 0.16 0.00 | 1.53 1.27", "N1 | 4.51 0.22 0.18 | -0.07 0.02 0.02 | 0.00 0.00 | -1.67 -1.66", "N2 | -0.17 3.10 0.15 | 0.01 0.00 0.00 | 0.06 0.00 | -1.67 -1.68", "N3 | -0.19 1.16 2.90 | 0.01 0.00 0.00 | 0.06 0.00 | -1.67 -1.68", "N4 | 2.99 3.01 0.15 | 0.03 0.05 0.01 | 0.06 0.00 | -1.67 -1.69", "N5 | 2.99 1.12 2.80 | 0.03 0.02 0.06 | 0.06 0.00 | -1.67 -1.69"]}, "curves_in_HSE06": {"columns": "x | Q in u½Å | the cell's energy in eV above its own minimum, of F_N–P_N(+1) | of F_N–P_N(0). Brackets mark a point that the curve leaves out, as one charge's electrons are changing their state there or before it, and a dash one that wasn't obtained.", "points": ["-2.67 | -8.68 | 3.051 | –", "-1.71 | -5.56 | 1.266 | (2.887)", "-0.97 | -3.16 | 0.534 | (2.154)", "-0.42 | -1.38 | 0.119 | 1.522", "0.00 | 0.00 | 0.000 | 0.912", "0.25 | 0.81 | 0.048 | 0.563", "0.50 | 1.63 | 0.199 | 0.272", "0.75 | 2.44 | 0.465 | 0.073", "1.00 | 3.25 | 0.855 | 0.000", "1.35 | 4.40 | 1.635 | 0.172", "1.65 | 5.36 | (2.487) | 0.631", "1.94 | 6.29 | (3.410) | 1.436", "2.21 | 7.19 | – | 2.648"]}, "host_crystal": {"primitive_cell_Å": ["3.1839 0.0000 0.0000", "-1.5920 2.7574 0.0000", "0.0000 0.0000 5.1846"], "supercell_matrix": [[3, -1, 1], [-2, -3, 2], [1, -2, -2]], "nearest_image_Å": 12.6, "means_over_directions_in_r²SCAN": {"optical_permittivity": 5.43, "static_permittivity": 9.95, "mean_longitudinal_optical_phonon_meV": 91}, "masses_of_one_band_and_valley_in_HSE06": {"electron": {"density_of_states": 0.2, "harmonic_mean": 0.2}, "hole": {"density_of_states": 1.4, "harmonic_mean": 0.51}}}, "notes_on_the_results": {"notes_with_values_in_HSE06_unless_they_name_another_method": ["F_N–P_N(+1) is never the lowest charge (a negative U), by at least 0.27 eV: +2 and 0 are equal at 2.28 eV from the valence band's edge."]}, "run_times": ["HSE06 relaxation and search for lower electronic states in our DFT code, 3 runs (156 atoms): 20 to 27 s each on one H100.", "HSE06 in our DFT code: both charges' relaxations, the points of both curves, and the searches for lower electronic states (156 atoms): 186 s on one H100.", "HSE06 relaxation of the perfect supercell, and band edges in the primitive cell, in our DFT code (156 atoms): 16 s on one H200.", "HSE06 electron–phonon couplings with the band edges in our DFT code (156 atoms): 180 s on one H100.", "DD-r²SCAN in our DFT code: both charges' relaxations, the points of both curves, and the searches for lower electronic states (156 atoms): 225 s on one H100.", "DD-r²SCAN relaxation of the perfect supercell, and band edges in the primitive cell, in our DFT code (156 atoms): 23 s on one H200.", "HISS in our DFT code: both charges' relaxations, the points of both curves, and the searches for lower electronic states (156 atoms): 218 s on one H100.", "HISS relaxation of the perfect supercell, and band edges in the primitive cell, in our DFT code (156 atoms): 27 s on one H200.", "r²SCAN in our DFT code: both charges' relaxations, the points of both curves, and the searches for lower electronic states (156 atoms): 693 s on 32 vCPUs (Intel Xeon 6975P-C).", "r²SCAN relaxation of the perfect supercell, and band edges in the primitive cell, in our DFT code (156 atoms): 24 s on 32 vCPUs (AMD EPYC)."]}